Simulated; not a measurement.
{"material": "amorphous Zr₀.₈Ta₀.₂O₂.₁ on 4H-SiC", "family": "amorphous insulators on GaN and silicon carbide", "design": {"channel": "4H-SiC", "host": "Zr", "guest": "Ta", "share": 0.2, "nitrogen": 0}, "what": "one periodic stack of amorphous Zr₀.₈Ta₀.₂O₂.₁ and 4H-SiC(0001), with two interfaces", "formula": "Ta6Zr24C120H24O75Si120", "method": "Quenched from the melt with the learned potential PET-MAD, and partly relaxed in r²SCAN with the channel's inner planes held. The barriers use this stack's line-up, HSE06 edges for the channel, and dielectric-dependent PBE0 edges for the vibrating glass. The channel is two mirrored halves, whose backs are capped with hydrogen and face each other across a gap.", "check_against_measurements": {"summary": "Barriers for holes were compared with 18 photoemission values from three groups, mostly of simple oxides on GaN. A change of insulator within one group's values was 0.63 eV off, against 1.03 eV for predicting no change, but among the metal oxides alone it was hardly better than predicting no change. Barriers for electrons failed the same check (1.6 eV off, no better than no change), and oxynitrides, the interface's own dipole and the other properties are unchecked.", "properties": {"barrier for holes": {"bar": "missed, with an error in a change of 0.63 eV, where 0.5 was allowed and predicting no change gives 1.03", "least_change_taken_as_resolved": "0.65 eV"}}, "failed": {"barrier for electrons": "an error in a change of 1.63 eV, against a bar of 0.50 and 1.60 for predicting no change"}}, "known_limit": "Against 12 measured cases on GaN and SiC, ten of this method's conduction edges were within about 0.8 eV, as often high as low. MgO's was about 3 eV too low, and that of an oxide of Al and Ti 1.5 eV too high. So a change in the barrier for electrons between insulators was no better than predicting none.", "caveats": ["By our own rule, a cell is partly crystallised if its cations' strongest Bragg peak is over half a perfect crystal's. Glassy ones have 0.15 to 0.4 of it, and some lie between.", "The hybrid's gaps of these glasses can miss those of real films by about 2 eV either way. Silica's is 9.9 eV against a measured 8.9 (Afanas'ev and Stesmans, 2000), and MgO's barriers on GaN are 2.3 eV for holes and 0.1 for electrons, against a measured 1.2 and 2.8 (Supardan and colleagues, 2019)."], "quench_ps": 13.8, "partly_crystallised": false, "strongest_bragg_peak_of_the_cations": 0.306, "barriers_ev": {"electrons": 0.426, "holes": 1.985}, "r2scan_gap_at_one_k_point_ev": 2.61, "largest_force_left_ev_angstrom": 0.074, "structure_from_learned_potential": {"lattice_angstrom": [[9.228, 5.328, 0.0], [-9.228, 5.328, 0.0], [0.0, 0.0, 44.348]], "sites_fractional": [["Si", 0.001, 0.5056, 0.6181], ["Si", 0.1727, 0.8407, 0.6193], ["Si", 0.0034, 0.0038, 0.62], ["Si", 0.1729, 0.3399, 0.6197], ["Si", 0.332, 0.6692, 0.6188], ["Si", 0.3378, 0.1714, 0.6189], ["Si", 0.5025, 0.5049, 0.6159], ["Si", 0.6696, 0.8385, 0.6167], ["Si", 0.5031, 0.0025, 0.617], ["Si", 0.6695, 0.3351, 0.6185], ["Si", 0.8315, 0.6664, 0.62], ["Si", 0.8406, 0.1731, 0.6178], ["C", 0.1673, 0.6719, 0.6039], ["C", 0.3368, 0.0051, 0.6041], ["C", 0.1699, 0.1706, 0.6053], ["C", 0.3346, 0.5038, 0.6036], ["C", 0.5007, 0.8349, 0.6037], ["C", 0.5026, 0.3359, 0.6039], ["C", 0.6704, 0.6716, 0.6035], ["C", 0.8383, 0.0048, 0.604], ["C", 0.6708, 0.1692, 0.6038], ["C", 0.8339, 0.5028, 0.6041], ["C", 0.0013, 0.8351, 0.606], ["C", 0.006, 0.3398, 0.6047], ["Si", 0.1665, 0.6677, 0.5615], ["Si", 0.3335, 0.0008, 0.5613], ["Si", 0.1671, 0.1673, 0.562], ["Si", 0.3328, 0.5004, 0.5613], ["Si", 0.4997, 0.8332, 0.5612], ["Si", 0.5002, 0.3332, 0.5613], ["Si", 0.6678, 0.6676, 0.5611], ["Si", 0.8345, 0.0009, 0.5614], ["Si", 0.6675, 0.1672, 0.5612], ["Si", 0.8334, 0.5008, 0.5615], ["Si", 1.0, 0.8332, 0.5623], ["Si", 0.0013, 0.3346, 0.5616], ["C", 0.1667, 0.5, 0.5471], ["C", 0.3333, 0.8333, 0.5471], ["C", 0.1667, 1.0, 0.5471], ["C", 0.3333, 0.3333, 0.5471], ["C", 0.5, 0.6667, 0.5471], ["C", 0.5, 0.1667, 0.5471], ["C", 0.6667, 0.5, 0.5471], ["C", 0.8333, 0.8333, 0.5471], ["C", 0.6667, 1.0, 0.5471], ["C", 0.8333, 0.3333, 0.5471], ["C", 0.0, 0.6667, 0.5471], ["C", 0.0, 0.1667, 0.5471], ["Si", 0.1667, 0.5, 0.5044], ["Si", 0.3333, 0.8333, 0.5044], ["Si", 0.1667, 1.0, 0.5044], ["Si", 0.3333, 0.3333, 0.5044], ["Si", 0.5, 0.6667, 0.5044], ["Si", 0.5, 0.1667, 0.5044], ["Si", 0.6667, 0.5, 0.5044], ["Si", 0.8333, 0.8333, 0.5044], ["Si", 0.6667, 1.0, 0.5044], ["Si", 0.8333, 0.3333, 0.5044], ["Si", 0.0, 0.6667, 0.5044], ["Si", 0.0, 0.1667, 0.5044], ["C", 0.1667, 0.6667, 0.4902], ["C", 0.3333, 0.0, 0.4902], ["C", 0.1667, 0.1667, 0.4902], ["C", 0.3333, 0.5, 0.4902], ["C", 0.5, 0.8333, 0.4902], ["C", 0.5, 0.3333, 0.4902], ["C", 0.6667, 0.6667, 0.4902], ["C", 0.8333, 0.0, 0.4902], ["C", 0.6667, 0.1667, 0.4902], ["C", 0.8333, 0.5, 0.4902], ["C", 0.0, 0.8333, 0.4902], ["C", 0.0, 0.3333, 0.4902], ["Si", 0.1667, 0.6667, 0.4476], ["Si", 0.3333, 0.0, 0.4476], ["Si", 0.1667, 0.1667, 0.4476], ["Si", 0.3333, 0.5, 0.4476], ["Si", 0.5, 0.8333, 0.4476], ["Si", 0.5, 0.3333, 0.4476], ["Si", 0.6667, 0.6667, 0.4476], ["Si", 0.8333, 0.0, 0.4476], ["Si", 0.6667, 0.1667, 0.4476], ["Si", 0.8333, 0.5, 0.4476], ["Si", 0.0, 0.8333, 0.4476], ["Si", 0.0, 0.3333, 0.4476], ["C", 1.0, 0.5, 0.4335], ["C", 0.1667, 0.8333, 0.4335], ["C", 0.0, 0.0, 0.4335], ["C", 0.1667, 0.3333, 0.4335], ["C", 0.3333, 0.6667, 0.4335], ["C", 0.3333, 0.1667, 0.4335], ["C", 0.5, 0.5, 0.4335], ["C", 0.6667, 0.8333, 0.4335], ["C", 0.5, 1.0, 0.4335], ["C", 0.6667, 0.3333, 0.4335], ["C", 0.8333, 0.6667, 0.4335], ["C", 0.8333, 0.1667, 0.4335], ["Si", 1.0, 0.5, 0.3908], ["Si", 0.1667, 0.8333, 0.3908], ["Si", 0.0, 0.0, 0.3908], ["Si", 0.1667, 0.3333, 0.3908], ["Si", 0.3333, 0.6667, 0.3908], ["Si", 0.3333, 0.1667, 0.3908], ["Si", 0.5, 0.5, 0.3908], ["Si", 0.6667, 0.8333, 0.3908], ["Si", 0.5, 1.0, 0.3908], ["Si", 0.6667, 0.3333, 0.3908], ["Si", 0.8333, 0.6667, 0.3908], ["Si", 0.8333, 0.1667, 0.3908], ["C", 0.1667, 0.6667, 0.3766], ["C", 0.3333, 0.0, 0.3766], ["C", 0.1667, 0.1667, 0.3766], ["C", 0.3333, 0.5, 0.3766], ["C", 0.5, 0.8333, 0.3766], ["C", 0.5, 0.3333, 0.3766], ["C", 0.6667, 0.6667, 0.3766], ["C", 0.8333, 0.0, 0.3766], ["C", 0.6667, 0.1667, 0.3766], ["C", 0.8333, 0.5, 0.3766], ["C", 0.0, 0.8333, 0.3766], ["C", 0.0, 0.3333, 0.3766], ["H", 0.1667, 0.6667, 0.3525], ["H", 0.3333, 0.0, 0.3525], ["H", 0.1667, 0.1667, 0.3525], ["H", 0.3333, 0.5, 0.3525], ["H", 0.5, 0.8333, 0.3525], ["H", 0.5, 0.3333, 0.3525], ["H", 0.6667, 0.6667, 0.3525], ["H", 0.8333, 0.0, 0.3525], ["H", 0.6667, 0.1667, 0.3525], ["H", 0.8333, 0.5, 0.3525], ["H", 0.0, 0.8333, 0.3525], ["H", 0.0, 0.3333, 0.3525], ["Si", 0.0014, 0.5022, 0.9986], ["Si", 0.1665, 0.8384, 0.9997], ["Si", 0.999, 0.0006, 0.0014], ["Si", 0.1676, 0.3355, 0.9996], ["Si", 0.336, 0.6701, 0.9984], ["Si", 0.3337, 0.1711, 0.0008], ["Si", 0.5014, 0.5031, 0.9993], ["Si", 0.6659, 0.8387, 0.9998], ["Si", 0.4971, 0.0019, 0.9993], ["Si", 0.6706, 0.3342, 0.9987], ["Si", 0.8365, 0.6705, 0.0007], ["Si", 0.8325, 0.1665, 0.0031], ["C", 0.1678, 0.67, 0.0124], ["C", 0.3328, 0.0032, 0.0141], ["C", 0.1659, 0.1684, 0.0144], ["C", 0.3343, 0.5027, 0.0137], ["C", 0.4996, 0.8365, 0.014], ["C", 0.5037, 0.3367, 0.0133], ["C", 0.6674, 0.6705, 0.013], ["C", 0.8331, 0.0002, 0.0153], ["C", 0.6646, 0.1668, 0.0144], ["C", 0.8347, 0.5018, 0.0136], ["C", 0.0015, 0.8361, 0.0151], ["C", 0.0013, 0.3361, 0.0142], ["Si", 0.1668, 0.6672, 0.056], ["Si", 0.3332, 0.0003, 0.0567], ["Si", 0.1665, 0.1671, 0.0569], ["Si", 0.3335, 0.5006, 0.0563], ["Si", 0.4998, 0.8338, 0.0565], ["Si", 0.5011, 0.3341, 0.0564], ["Si", 0.6664, 0.6672, 0.0563], ["Si", 0.833, 0.9995, 0.0574], ["Si", 0.6657, 0.1666, 0.0569], ["Si", 0.8335, 0.5, 0.0564], ["Si", 0.0006, 0.8338, 0.0572], ["Si", 0.0007, 0.3344, 0.0568], ["C", 0.1667, 0.5, 0.0708], ["C", 0.3333, 0.8333, 0.0708], ["C", 0.1667, 1.0, 0.0708], ["C", 0.3333, 0.3333, 0.0708], ["C", 0.5, 0.6667, 0.0708], ["C", 0.5, 0.1667, 0.0708], ["C", 0.6667, 0.5, 0.0708], ["C", 0.8333, 0.8333, 0.0708], ["C", 0.6667, 1.0, 0.0708], ["C", 0.8333, 0.3333, 0.0708], ["C", 0.0, 0.6667, 0.0708], ["C", 0.0, 0.1667, 0.0708], ["Si", 0.1667, 0.5, 0.1136], ["Si", 0.3333, 0.8333, 0.1136], ["Si", 0.1667, 1.0, 0.1136], ["Si", 0.3333, 0.3333, 0.1136], ["Si", 0.5, 0.6667, 0.1136], ["Si", 0.5, 0.1667, 0.1136], ["Si", 0.6667, 0.5, 0.1136], ["Si", 0.8333, 0.8333, 0.1136], ["Si", 0.6667, 1.0, 0.1136], ["Si", 0.8333, 0.3333, 0.1136], ["Si", 0.0, 0.6667, 0.1136], ["Si", 0.0, 0.1667, 0.1136], ["C", 0.1667, 0.6667, 0.1278], ["C", 0.3333, 0.0, 0.1278], ["C", 0.1667, 0.1667, 0.1278], ["C", 0.3333, 0.5, 0.1278], ["C", 0.5, 0.8333, 0.1278], ["C", 0.5, 0.3333, 0.1278], ["C", 0.6667, 0.6667, 0.1278], ["C", 0.8333, 0.0, 0.1278], ["C", 0.6667, 0.1667, 0.1278], ["C", 0.8333, 0.5, 0.1278], ["C", 0.0, 0.8333, 0.1278], ["C", 0.0, 0.3333, 0.1278], ["Si", 0.1667, 0.6667, 0.1703], ["Si", 0.3333, 0.0, 0.1703], ["Si", 0.1667, 0.1667, 0.1703], ["Si", 0.3333, 0.5, 0.1703], ["Si", 0.5, 0.8333, 0.1703], ["Si", 0.5, 0.3333, 0.1703], ["Si", 0.6667, 0.6667, 0.1703], ["Si", 0.8333, 0.0, 0.1703], ["Si", 0.6667, 0.1667, 0.1703], ["Si", 0.8333, 0.5, 0.1703], ["Si", 0.0, 0.8333, 0.1703], ["Si", 0.0, 0.3333, 0.1703], ["C", 1.0, 0.5, 0.1844], ["C", 0.1667, 0.8333, 0.1844], ["C", 0.0, 0.0, 0.1844], ["C", 0.1667, 0.3333, 0.1844], ["C", 0.3333, 0.6667, 0.1844], ["C", 0.3333, 0.1667, 0.1844], ["C", 0.5, 0.5, 0.1844], ["C", 0.6667, 0.8333, 0.1844], ["C", 0.5, 1.0, 0.1844], ["C", 0.6667, 0.3333, 0.1844], ["C", 0.8333, 0.6667, 0.1844], ["C", 0.8333, 0.1667, 0.1844], ["Si", 1.0, 0.5, 0.2271], ["Si", 0.1667, 0.8333, 0.2271], ["Si", 0.0, 0.0, 0.2271], ["Si", 0.1667, 0.3333, 0.2271], ["Si", 0.3333, 0.6667, 0.2271], ["Si", 0.3333, 0.1667, 0.2271], ["Si", 0.5, 0.5, 0.2271], ["Si", 0.6667, 0.8333, 0.2271], ["Si", 0.5, 1.0, 0.2271], ["Si", 0.6667, 0.3333, 0.2271], ["Si", 0.8333, 0.6667, 0.2271], ["Si", 0.8333, 0.1667, 0.2271], ["C", 0.1667, 0.6667, 0.2413], ["C", 0.3333, 0.0, 0.2413], ["C", 0.1667, 0.1667, 0.2413], ["C", 0.3333, 0.5, 0.2413], ["C", 0.5, 0.8333, 0.2413], ["C", 0.5, 0.3333, 0.2413], ["C", 0.6667, 0.6667, 0.2413], ["C", 0.8333, 0.0, 0.2413], ["C", 0.6667, 0.1667, 0.2413], ["C", 0.8333, 0.5, 0.2413], ["C", 0.0, 0.8333, 0.2413], ["C", 0.0, 0.3333, 0.2413], ["H", 0.1667, 0.6667, 0.2654], ["H", 0.3333, 0.0, 0.2654], ["H", 0.1667, 0.1667, 0.2654], ["H", 0.3333, 0.5, 0.2654], ["H", 0.5, 0.8333, 0.2654], ["H", 0.5, 0.3333, 0.2654], ["H", 0.6667, 0.6667, 0.2654], ["H", 0.8333, 0.0, 0.2654], ["H", 0.6667, 0.1667, 0.2654], ["H", 0.8333, 0.5, 0.2654], ["H", 0.0, 0.8333, 0.2654], ["H", 0.0, 0.3333, 0.2654], ["Zr", 0.1878, 0.3645, 0.8383], ["O", 0.8107, 0.6523, 0.6573], ["O", 0.3384, 0.9013, 0.7938], ["O", 0.1928, 0.8563, 0.6567], ["O", 0.748, 0.9274, 0.855], ["Zr", 0.9692, 0.4632, 0.7465], ["O", 0.1475, 0.9755, 0.914], ["O", 0.1611, 0.8569, 0.9624], ["O", 0.0247, 0.8773, 0.7962], ["Zr", 0.0264, 0.9839, 0.7015], ["O", 0.3772, 0.9059, 0.9077], ["O", 0.4751, 0.8027, 0.8227], ["O", 0.8358, 0.8067, 0.7121], ["O", 0.9381, 0.8196, 0.8564], ["Zr", 0.0377, 0.3026, 0.6943], ["O", 0.941, 0.6557, 0.9077], ["O", 0.3009, 0.1252, 0.7678], ["O", 0.6813, 0.9992, 0.9125], ["O", 0.5617, 0.9009, 0.7575], ["O", 0.6126, 0.8364, 0.7081], ["O", 0.9824, 0.6208, 0.7107], ["O", 0.1829, 0.9454, 0.7169], ["O", 0.6753, 0.3336, 0.655], ["Zr", 0.3831, 0.0313, 0.6897], ["O", 0.3425, 0.4299, 0.8951], ["O", 0.8302, 0.1573, 0.966], ["O", 0.1389, 0.6719, 0.7686], ["O", 0.9965, 0.5132, 0.6554], ["Zr", 0.7341, 0.3457, 0.8156], ["Zr", 0.7671, 0.9137, 0.7457], ["Zr", 0.5846, 0.9963, 0.7971], ["Zr", 0.4805, 0.826, 0.9299], ["O", 0.4795, 0.9983, 0.9623], ["Zr", 0.1747, 0.2323, 0.7583], ["O", 0.4866, 0.7207, 0.894], ["Zr", 0.8761, 0.8988, 0.8197], ["O", 0.4949, 0.4971, 0.9622], ["O", 0.1905, 0.5632, 0.8299], ["Ta", 0.8406, 0.6362, 0.8707], ["O", 0.6422, 0.6988, 0.7591], ["Ta", 0.8388, 0.012, 0.9356], ["O", 0.5085, 0.0045, 0.6542], ["Ta", 0.5365, 0.557, 0.7885], ["O", 0.3663, 0.6146, 0.7742], ["O", 0.009, 0.005, 0.6569], ["Ta", 0.2787, 0.6942, 0.7991], ["O", 0.313, 0.6669, 0.6548], ["Zr", 0.8472, 0.3232, 0.937], ["O", 0.6382, 0.5734, 0.8748], ["Zr", 0.1765, 0.9161, 0.7665], ["Zr", 0.6524, 0.6818, 0.6852], ["O", 0.1806, 0.5344, 0.7117], ["O", 0.8793, 0.3387, 0.7043], ["O", 0.4357, 0.5172, 0.8292], ["O", 0.6307, 0.447, 0.7914], ["Zr", 0.541, 0.2944, 0.7524], ["Zr", 0.4094, 0.7035, 0.7289], ["O", 0.6891, 0.3247, 0.962], ["Zr", 0.802, 0.1423, 0.8726], ["O", 0.8735, 0.075, 0.7077], ["O", 0.9453, 0.1884, 0.9155], ["Ta", 0.9905, 0.818, 0.934], ["Zr", 0.3433, 0.0411, 0.9301], ["O", 0.012, 0.0203, 0.7495], ["O", 0.3485, 0.1766, 0.6566], ["O", 0.9954, 0.4889, 0.9617], ["O", 0.6172, 0.4847, 0.7011], ["O", 0.3326, 0.1801, 0.9637], ["O", 0.2821, 0.2425, 0.85], ["O", 0.8515, 0.1768, 0.6549], ["O", 0.9967, 0.2397, 0.8559], ["O", 0.8557, 0.8639, 0.9151], ["O", 0.7872, 0.9868, 0.7905], ["O", 0.8653, 0.524, 0.8435], ["O", 0.1839, 0.3446, 0.6571], ["O", 0.9825, 0.9898, 0.964], ["O", 0.7866, 0.3021, 0.895], ["O", 0.4384, 0.5635, 0.7046], ["O", 0.7055, 0.151, 0.8329], ["O", 0.5036, 0.5103, 0.6525], ["Zr", 0.6857, 0.0304, 0.6829], ["O", 0.1427, 0.2764, 0.7995], ["O", 0.8584, 0.689, 0.9644], ["Zr", 0.566, 0.7252, 0.8548], ["O", 0.4276, 0.2449, 0.9076], ["O", 0.3385, 0.8255, 0.7084], ["O", 0.1767, 0.333, 0.9628], ["Ta", 0.4524, 0.3526, 0.8702], ["Zr", 0.39, 0.3587, 0.6865], ["O", 0.1827, 0.2269, 0.7083], ["O", 0.0465, 0.3163, 0.744], ["O", 0.6715, 0.8451, 0.6539], ["Zr", 0.7938, 0.466, 0.6897], ["O", 0.7468, 0.4068, 0.7385], ["O", 0.6687, 0.8623, 0.9627], ["O", 0.5761, 0.3152, 0.8484], ["O", 0.577, 0.0917, 0.7085], ["O", 0.4288, 0.2205, 0.7121], ["Zr", 0.1589, 0.6739, 0.6833], ["O", 0.9001, 0.4054, 0.7882], ["Zr", 0.3385, 0.3572, 0.936], ["O", 0.5902, 0.1822, 0.783], ["O", 0.3518, 0.6815, 0.9619], ["O", 0.6987, 0.7084, 0.8172], ["O", 0.4134, 0.4007, 0.7602]]}, "structure_after_r2scan": {"lattice_angstrom": [[9.228, 5.328, 0.0], [-9.228, 5.328, 0.0], [0.0, 0.0, 44.348]], "sites_fractional": [["Si", 0.9981, 0.5012, 0.6177], ["Si", 0.1701, 0.8365, 0.6188], ["Si", 0.0009, 0.9996, 0.6193], ["Si", 0.1701, 0.3355, 0.6191], ["Si", 0.3292, 0.6651, 0.6185], ["Si", 0.3356, 0.1675, 0.6183], ["Si", 0.4995, 0.5008, 0.6155], ["Si", 0.667, 0.8347, 0.6165], ["Si", 0.501, 0.9991, 0.6168], ["Si", 0.6673, 0.3313, 0.6179], ["Si", 0.8289, 0.6624, 0.6196], ["Si", 0.8378, 0.1686, 0.6176], ["C", 0.1649, 0.6682, 0.6038], ["C", 0.3349, 0.0016, 0.604], ["C", 0.1676, 0.1669, 0.6049], ["C", 0.3323, 0.5005, 0.6034], ["C", 0.4983, 0.8316, 0.6036], ["C", 0.5008, 0.3329, 0.6036], ["C", 0.6677, 0.6681, 0.6034], ["C", 0.8359, 0.0011, 0.6038], ["C", 0.6688, 0.1658, 0.6037], ["C", 0.8319, 0.4996, 0.6038], ["C", 0.9992, 0.8315, 0.6058], ["C", 0.0032, 0.3358, 0.6045], ["Si", 0.1661, 0.667, 0.5614], ["Si", 0.3333, 0.0002, 0.5613], ["Si", 0.1668, 0.1667, 0.5618], ["Si", 0.3324, 0.4999, 0.5611], ["Si", 0.4993, 0.8326, 0.5612], ["Si", 0.5, 0.3327, 0.5611], ["Si", 0.6673, 0.6671, 0.561], ["Si", 0.8341, 0.0003, 0.5613], ["Si", 0.6672, 0.1665, 0.5612], ["Si", 0.8331, 0.5003, 0.5614], ["Si", 0.9995, 0.8324, 0.5621], ["Si", 0.0009, 0.3339, 0.5615], ["C", 0.1667, 0.5, 0.5471], ["C", 0.3333, 0.8333, 0.5471], ["C", 0.1667, 1.0, 0.5471], ["C", 0.3333, 0.3333, 0.5471], ["C", 0.5, 0.6667, 0.5471], ["C", 0.5, 0.1667, 0.5471], ["C", 0.6667, 0.5, 0.5471], ["C", 0.8333, 0.8333, 0.5471], ["C", 0.6667, 1.0, 0.5471], ["C", 0.8333, 0.3333, 0.5471], ["C", 0.0, 0.6667, 0.5471], ["C", 0.0, 0.1667, 0.5471], ["Si", 0.1667, 0.5, 0.5044], ["Si", 0.3333, 0.8333, 0.5044], ["Si", 0.1667, 1.0, 0.5044], ["Si", 0.3333, 0.3333, 0.5044], ["Si", 0.5, 0.6667, 0.5044], ["Si", 0.5, 0.1667, 0.5044], ["Si", 0.6667, 0.5, 0.5044], ["Si", 0.8333, 0.8333, 0.5044], ["Si", 0.6667, 1.0, 0.5044], ["Si", 0.8333, 0.3333, 0.5044], ["Si", 0.0, 0.6667, 0.5044], ["Si", 0.0, 0.1667, 0.5044], ["C", 0.1667, 0.6667, 0.4902], ["C", 0.3333, 0.0, 0.4902], ["C", 0.1667, 0.1667, 0.4902], ["C", 0.3333, 0.5, 0.4902], ["C", 0.5, 0.8333, 0.4902], ["C", 0.5, 0.3333, 0.4902], ["C", 0.6667, 0.6667, 0.4902], ["C", 0.8333, 0.0, 0.4902], ["C", 0.6667, 0.1667, 0.4902], ["C", 0.8333, 0.5, 0.4902], ["C", 0.0, 0.8333, 0.4902], ["C", 0.0, 0.3333, 0.4902], ["Si", 0.1667, 0.6667, 0.4476], ["Si", 0.3333, 0.0, 0.4476], ["Si", 0.1667, 0.1667, 0.4476], ["Si", 0.3333, 0.5, 0.4476], ["Si", 0.5, 0.8333, 0.4476], ["Si", 0.5, 0.3333, 0.4476], ["Si", 0.6667, 0.6667, 0.4476], ["Si", 0.8333, 0.0, 0.4476], ["Si", 0.6667, 0.1667, 0.4476], ["Si", 0.8333, 0.5, 0.4476], ["Si", 0.0, 0.8333, 0.4476], ["Si", 0.0, 0.3333, 0.4476], ["C", 1.0, 0.5, 0.4335], ["C", 0.1667, 0.8333, 0.4335], ["C", 0.0, 0.0, 0.4335], ["C", 0.1667, 0.3333, 0.4335], ["C", 0.3333, 0.6667, 0.4335], ["C", 0.3333, 0.1667, 0.4335], ["C", 0.5, 0.5, 0.4335], ["C", 0.6667, 0.8333, 0.4335], ["C", 0.5, 1.0, 0.4335], ["C", 0.6667, 0.3333, 0.4335], ["C", 0.8333, 0.6667, 0.4335], ["C", 0.8333, 0.1667, 0.4335], ["Si", 1.0, 0.5, 0.3908], ["Si", 0.1667, 0.8333, 0.3908], ["Si", 0.0, 0.0, 0.3908], ["Si", 0.1667, 0.3333, 0.3908], ["Si", 0.3333, 0.6667, 0.3908], ["Si", 0.3333, 0.1667, 0.3908], ["Si", 0.5, 0.5, 0.3908], ["Si", 0.6667, 0.8333, 0.3908], ["Si", 0.5, 1.0, 0.3908], ["Si", 0.6667, 0.3333, 0.3908], ["Si", 0.8333, 0.6667, 0.3908], ["Si", 0.8333, 0.1667, 0.3908], ["C", 0.1667, 0.6667, 0.3766], ["C", 0.3333, 0.0, 0.3766], ["C", 0.1667, 0.1667, 0.3766], ["C", 0.3333, 0.5, 0.3766], ["C", 0.5, 0.8333, 0.3766], ["C", 0.5, 0.3333, 0.3766], ["C", 0.6667, 0.6667, 0.3766], ["C", 0.8333, 0.0, 0.3766], ["C", 0.6667, 0.1667, 0.3766], ["C", 0.8333, 0.5, 0.3766], ["C", 0.0, 0.8333, 0.3766], ["C", 0.0, 0.3333, 0.3766], ["H", 0.1667, 0.6667, 0.3525], ["H", 0.3333, 0.0, 0.3525], ["H", 0.1667, 0.1667, 0.3525], ["H", 0.3333, 0.5, 0.3525], ["H", 0.5, 0.8333, 0.3525], ["H", 0.5, 0.3333, 0.3525], ["H", 0.6667, 0.6667, 0.3525], ["H", 0.8333, 0.0, 0.3525], ["H", 0.6667, 0.1667, 0.3525], ["H", 0.8333, 0.5, 0.3525], ["H", 0.0, 0.8333, 0.3525], ["H", 0.0, 0.3333, 0.3525], ["Si", 0.9994, 0.4986, 0.9986], ["Si", 0.1642, 0.834, 0.9998], ["Si", 0.9979, 0.9974, 0.0012], ["Si", 0.1664, 0.3325, 0.9997], ["Si", 0.3344, 0.6664, 0.9986], ["Si", 0.3322, 0.1673, 0.001], ["Si", 0.4998, 0.4996, 0.9995], ["Si", 0.6644, 0.8353, 0.9999], ["Si", 0.4957, 0.9979, 0.9994], ["Si", 0.6689, 0.3312, 0.9988], ["Si", 0.8344, 0.6668, 0.0009], ["Si", 0.8316, 0.1638, 0.0027], ["C", 0.1662, 0.6665, 0.0124], ["C", 0.3312, 0.9997, 0.014], ["C", 0.1647, 0.1655, 0.0143], ["C", 0.333, 0.4998, 0.0137], ["C", 0.4983, 0.8333, 0.014], ["C", 0.5022, 0.3335, 0.0134], ["C", 0.6659, 0.6675, 0.0131], ["C", 0.8322, 0.998, 0.015], ["C", 0.6639, 0.1639, 0.0142], ["C", 0.8332, 0.4989, 0.0137], ["C", 0.9998, 0.8331, 0.0151], ["C", 1.0, 0.3331, 0.014], ["Si", 0.1665, 0.6665, 0.056], ["Si", 0.3329, 0.9997, 0.0567], ["Si", 0.1662, 0.1664, 0.0568], ["Si", 0.3333, 0.5001, 0.0563], ["Si", 0.4996, 0.8333, 0.0565], ["Si", 0.5008, 0.3335, 0.0564], ["Si", 0.6661, 0.6667, 0.0564], ["Si", 0.8329, 0.9992, 0.0573], ["Si", 0.6656, 0.166, 0.0567], ["Si", 0.8333, 0.4994, 0.0564], ["Si", 0.0004, 0.8334, 0.0571], ["Si", 0.0005, 0.3338, 0.0567], ["C", 0.1667, 0.5, 0.0708], ["C", 0.3333, 0.8333, 0.0708], ["C", 0.1667, 1.0, 0.0708], ["C", 0.3333, 0.3333, 0.0708], ["C", 0.5, 0.6667, 0.0708], ["C", 0.5, 0.1667, 0.0708], ["C", 0.6667, 0.5, 0.0708], ["C", 0.8333, 0.8333, 0.0708], ["C", 0.6667, 1.0, 0.0708], ["C", 0.8333, 0.3333, 0.0708], ["C", 0.0, 0.6667, 0.0708], ["C", 0.0, 0.1667, 0.0708], ["Si", 0.1667, 0.5, 0.1136], ["Si", 0.3333, 0.8333, 0.1136], ["Si", 0.1667, 1.0, 0.1136], ["Si", 0.3333, 0.3333, 0.1136], ["Si", 0.5, 0.6667, 0.1136], ["Si", 0.5, 0.1667, 0.1136], ["Si", 0.6667, 0.5, 0.1136], ["Si", 0.8333, 0.8333, 0.1136], ["Si", 0.6667, 1.0, 0.1136], ["Si", 0.8333, 0.3333, 0.1136], ["Si", 0.0, 0.6667, 0.1136], ["Si", 0.0, 0.1667, 0.1136], ["C", 0.1667, 0.6667, 0.1278], ["C", 0.3333, 0.0, 0.1278], ["C", 0.1667, 0.1667, 0.1278], ["C", 0.3333, 0.5, 0.1278], ["C", 0.5, 0.8333, 0.1278], ["C", 0.5, 0.3333, 0.1278], ["C", 0.6667, 0.6667, 0.1278], ["C", 0.8333, 0.0, 0.1278], ["C", 0.6667, 0.1667, 0.1278], ["C", 0.8333, 0.5, 0.1278], ["C", 0.0, 0.8333, 0.1278], ["C", 0.0, 0.3333, 0.1278], ["Si", 0.1667, 0.6667, 0.1703], ["Si", 0.3333, 0.0, 0.1703], ["Si", 0.1667, 0.1667, 0.1703], ["Si", 0.3333, 0.5, 0.1703], ["Si", 0.5, 0.8333, 0.1703], ["Si", 0.5, 0.3333, 0.1703], ["Si", 0.6667, 0.6667, 0.1703], ["Si", 0.8333, 0.0, 0.1703], ["Si", 0.6667, 0.1667, 0.1703], ["Si", 0.8333, 0.5, 0.1703], ["Si", 0.0, 0.8333, 0.1703], ["Si", 0.0, 0.3333, 0.1703], ["C", 1.0, 0.5, 0.1844], ["C", 0.1667, 0.8333, 0.1844], ["C", 0.0, 0.0, 0.1844], ["C", 0.1667, 0.3333, 0.1844], ["C", 0.3333, 0.6667, 0.1844], ["C", 0.3333, 0.1667, 0.1844], ["C", 0.5, 0.5, 0.1844], ["C", 0.6667, 0.8333, 0.1844], ["C", 0.5, 1.0, 0.1844], ["C", 0.6667, 0.3333, 0.1844], ["C", 0.8333, 0.6667, 0.1844], ["C", 0.8333, 0.1667, 0.1844], ["Si", 1.0, 0.5, 0.2271], ["Si", 0.1667, 0.8333, 0.2271], ["Si", 0.0, 0.0, 0.2271], ["Si", 0.1667, 0.3333, 0.2271], ["Si", 0.3333, 0.6667, 0.2271], ["Si", 0.3333, 0.1667, 0.2271], ["Si", 0.5, 0.5, 0.2271], ["Si", 0.6667, 0.8333, 0.2271], ["Si", 0.5, 1.0, 0.2271], ["Si", 0.6667, 0.3333, 0.2271], ["Si", 0.8333, 0.6667, 0.2271], ["Si", 0.8333, 0.1667, 0.2271], ["C", 0.1667, 0.6667, 0.2413], ["C", 0.3333, 0.0, 0.2413], ["C", 0.1667, 0.1667, 0.2413], ["C", 0.3333, 0.5, 0.2413], ["C", 0.5, 0.8333, 0.2413], ["C", 0.5, 0.3333, 0.2413], ["C", 0.6667, 0.6667, 0.2413], ["C", 0.8333, 0.0, 0.2413], ["C", 0.6667, 0.1667, 0.2413], ["C", 0.8333, 0.5, 0.2413], ["C", 0.0, 0.8333, 0.2413], ["C", 0.0, 0.3333, 0.2413], ["H", 0.1667, 0.6667, 0.2654], ["H", 0.3333, 0.0, 0.2654], ["H", 0.1667, 0.1667, 0.2654], ["H", 0.3333, 0.5, 0.2654], ["H", 0.5, 0.8333, 0.2654], ["H", 0.5, 0.3333, 0.2654], ["H", 0.6667, 0.6667, 0.2654], ["H", 0.8333, 0.0, 0.2654], ["H", 0.6667, 0.1667, 0.2654], ["H", 0.8333, 0.5, 0.2654], ["H", 0.0, 0.8333, 0.2654], ["H", 0.0, 0.3333, 0.2654], ["Zr", 0.172, 0.3432, 0.837], ["O", 0.8058, 0.6454, 0.6569], ["O", 0.3253, 0.8828, 0.7926], ["O", 0.1885, 0.8487, 0.6564], ["O", 0.7328, 0.9085, 0.8544], ["Zr", 0.9575, 0.4465, 0.7456], ["O", 0.1407, 0.9568, 0.9131], ["O", 0.1569, 0.848, 0.9623], ["O", 0.0117, 0.8611, 0.796], ["Zr", 0.0171, 0.9706, 0.7004], ["O", 0.3743, 0.8945, 0.9081], ["O", 0.4588, 0.7845, 0.8226], ["O", 0.8267, 0.7934, 0.7113], ["O", 0.9183, 0.7924, 0.856], ["Zr", 0.0314, 0.2928, 0.6933], ["O", 0.9305, 0.6379, 0.9078], ["O", 0.291, 0.1068, 0.7666], ["O", 0.6789, 0.9875, 0.9122], ["O", 0.5525, 0.8844, 0.7574], ["O", 0.6042, 0.8254, 0.7078], ["O", 0.974, 0.6075, 0.7106], ["O", 0.1738, 0.9309, 0.7156], ["O", 0.6715, 0.3265, 0.6544], ["Zr", 0.3753, 0.0209, 0.6891], ["O", 0.345, 0.4194, 0.8959], ["O", 0.8302, 0.1551, 0.9653], ["O", 0.1259, 0.6545, 0.7678], ["O", 0.9915, 0.5061, 0.655], ["Zr", 0.7209, 0.3273, 0.8149], ["Zr", 0.7574, 0.8965, 0.7454], ["Zr", 0.5719, 0.9778, 0.7972], ["Zr", 0.4794, 0.8159, 0.9302], ["O", 0.4778, 0.9905, 0.9623], ["Zr", 0.1652, 0.2168, 0.7572], ["O", 0.482, 0.7099, 0.8939], ["Zr", 0.8637, 0.882, 0.8198], ["O", 0.4939, 0.4915, 0.9623], ["O", 0.1748, 0.541, 0.8287], ["Ta", 0.8266, 0.6105, 0.8707], ["O", 0.629, 0.6813, 0.758], ["Ta", 0.8396, 0.0058, 0.9357], ["O", 0.5056, 0.9992, 0.6541], ["Ta", 0.5239, 0.5392, 0.7877], ["O", 0.3542, 0.5996, 0.7735], ["O", 0.0043, 0.9981, 0.6563], ["Ta", 0.2642, 0.6759, 0.7986], ["O", 0.3081, 0.6604, 0.6546], ["Zr", 0.8426, 0.3195, 0.9373], ["O", 0.6252, 0.5513, 0.8737], ["Zr", 0.1618, 0.8988, 0.7657], ["Zr", 0.6435, 0.6714, 0.6843], ["O", 0.1695, 0.5195, 0.7105], ["O", 0.8695, 0.3242, 0.7035], ["O", 0.4212, 0.5013, 0.8274], ["O", 0.6182, 0.4287, 0.7901], ["Zr", 0.5294, 0.2754, 0.752], ["Zr", 0.4012, 0.6916, 0.7286], ["O", 0.6858, 0.3213, 0.9619], ["Zr", 0.7897, 0.1248, 0.8726], ["O", 0.8657, 0.0614, 0.7075], ["O", 0.9432, 0.1759, 0.9141], ["Ta", 0.9829, 0.8027, 0.9335], ["Zr", 0.334, 0.023, 0.9312], ["O", 0.0053, 0.0032, 0.7486], ["O", 0.345, 0.1705, 0.656], ["O", 0.9926, 0.4842, 0.9616], ["O", 0.6091, 0.4743, 0.7], ["O", 0.3299, 0.1727, 0.9637], ["O", 0.268, 0.2269, 0.8509], ["O", 0.847, 0.1692, 0.6548], ["O", 0.9811, 0.2158, 0.854], ["O", 0.8512, 0.853, 0.9154], ["O", 0.7765, 0.9685, 0.7901], ["O", 0.8545, 0.5024, 0.8429], ["O", 0.1792, 0.3373, 0.6566], ["O", 0.9814, 0.9846, 0.9637], ["O", 0.7806, 0.2893, 0.8949], ["O", 0.4298, 0.5527, 0.7041], ["O", 0.6927, 0.1338, 0.8327], ["O", 0.4977, 0.503, 0.6522], ["Zr", 0.6802, 0.0218, 0.6829], ["O", 0.128, 0.2499, 0.7987], ["O", 0.8528, 0.6802, 0.9645], ["Zr", 0.5514, 0.7058, 0.8542], ["O", 0.4191, 0.2252, 0.9079], ["O", 0.3314, 0.8132, 0.7081], ["O", 0.1749, 0.3286, 0.9628], ["Ta", 0.4398, 0.3303, 0.8711], ["Zr", 0.3825, 0.3489, 0.6859], ["O", 0.173, 0.2127, 0.7072], ["O", 0.0384, 0.3024, 0.7433], ["O", 0.6678, 0.8393, 0.6537], ["Zr", 0.7859, 0.4557, 0.6892], ["O", 0.7337, 0.3894, 0.7371], ["O", 0.6668, 0.8568, 0.9627], ["O", 0.5608, 0.2962, 0.8474], ["O", 0.567, 0.0785, 0.7086], ["O", 0.4189, 0.209, 0.7115], ["Zr", 0.1523, 0.6645, 0.6828], ["O", 0.8845, 0.3859, 0.787], ["Zr", 0.3369, 0.3477, 0.9372], ["O", 0.58, 0.1628, 0.7822], ["O", 0.3486, 0.6745, 0.962], ["O", 0.684, 0.6918, 0.816], ["O", 0.3998, 0.383, 0.7593]]}, "definitions": "The barrier for holes is the channel's valence edge less the insulator's, and that for electrons is the insulator's conduction edge less the channel's. By our own rule, the glass's valence edge passes over one filled level for every 20 anions, which in oxides usually puts it 0.2 to 0.7 eV under the highest, and with nitrogen can put it further. Its conduction edge passes over up to as many empty levels that are spread over fewer than ten atoms.", "run_times": ["r²SCAN and HSE06 on the channel's crystal (8 atoms): 8 s on 16 vCPUs (Intel Xeon).", "melt, quench and vibrations of the glass with PET-MAD, 6 runs (93 atoms): 1,764 to 1,951 s each on 4 vCPUs (AMD EPYC).", "r²SCAN relaxation of the glass in the DFT code, 6 runs (93 atoms): 109 to 373 s each on 16 vCPUs (AMD EPYC, Intel Xeon).", "levels of the glass in the DFT code, once with HSE06 and twice with dielectric-dependent PBE0, 6 runs (93 atoms): 173 to 375 s each on 16 vCPUs (AMD EPYC).", "melt and quench of the insulator on the channel with PET-MAD, 10 runs (273 atoms): 661 to 1,506 s each on 16 vCPUs (AMD EPYC, Intel Xeon).", "r²SCAN relaxation of the stack in the DFT code, 10 runs (369 atoms): 159 to 1,036 s each on 16 vCPUs (AMD EPYC, Intel Xeon)."]}